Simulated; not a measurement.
{"material": "amorphous SiO₂/largely crystalline HfO₂ with an oxide layer of 75% Ti and 25% Be", "family": "dipole layers between amorphous silica and largely crystalline hafnia", "design": {"dopant": "Ti", "codopant": "Be", "share": 25}, "added_cations_1e14_per_cm2": {"Be": 1.81, "Ti": 5.44}, "method": "Learned potentials made this structure. NEP89 quenched the two films, and PET-MAD relaxed them, and then, with every mass set to 25 u, melted the middle of the stack at 5000 K, held it at 3200 K for 4.5 ps, cooled it to 1400 K in 9 ps and then to 100 K, and relaxed it. r²SCAN at 500 eV (PAW, Γ point, dipole correction) then relaxed it for up to 12 steps, towards 0.12 eV/Å. Atoms tagged 0 stayed where the potentials put them, and those tagged 2 moved as one body. The undoped stacks' and crystalline oxides' values were calculated beforehand in the DFT code, with the same PAW files. A threshold shift is the vacuum step of a blank, which is the same stack with a layer of HfO₂, less this stack's.", "check_against_measurements": "This method missed its check: for six elements, differences between mean shifts were 0.32 V off, where 0.25 was allowed and predicting no change gives 0.44. That supports a large change's direction, and not its size. The other quantities are unchecked. No measured shift was compared for Be. Measured with Ti alone, in other stacks: about +0.25 V for 1 nm of its oxide (Maeng et al., Applied Physics Letters 96, 082905, 2010).", "limits": "There is no silicon channel, gate metal or fixed charge, and the layer was put at the interface by hand. The potentials have no explicit long-range electrostatics. PET-MAD's energies favour large dipoles more than r²SCAN's do, so it probably exaggerates differences between layers. The slab's free faces can set its gap. The melt's height is fixed by an assumed volume for each oxide, which the added thickness mostly repeats.", "note": "This is one small glass. Its step scatters from glass to glass by 0.6 to 1.2 V, depending on the layer, so only the mean of many is a prediction. A state's shares are as the DFT code divides it among the atoms, and another division would give other shares.", "zero_of_the_shifts": "The blank only adds HfO₂ to HfO₂, which should shift nothing, yet its vacuum step lies 0.26 ± 0.05 V from that of the stack with no layer, for an unknown cause. So the zero of these shifts is unsure by about that much, and those from the blank were mostly more negative than the measured ones. This layer's mean shift is negative from the blank and positive from the stack with no layer, so the calculation doesn't show which way it moves a threshold.", "threshold_shift_of_all_cells_V": {"mean": -0.066, "standard_error": 0.066, "cells": 126, "mean_from_the_stack_with_no_layer": 0.199}, "r2SCAN": {"vacuum_step_hafnia_less_silica_eV": -1.642, "slab_gap_eV": 3.349, "highest_filled_state_shares": {"O": 0.94, "Si": 0.0, "Hf": 0.04, "Ti": 0.01, "Be": 0.0}, "lowest_empty_state_shares": {"O": 0.19, "Si": 0.0, "Hf": 0.05, "Ti": 0.76, "Be": 0.0}, "threshold_shift_V": 0.118, "largest_force_left_eV_per_angstrom": 0.068, "dopants": {"Be": {"effective_coordination_number": 3.45, "oxygen_bond_angstrom": 1.588, "share_of_its_oxygens_on_Si": 0.14, "share_of_its_oxygens_on_Hf": 0.57}, "Ti": {"effective_coordination_number": 3.98, "oxygen_bond_angstrom": 1.862, "share_of_its_oxygens_on_Si": 0.3, "share_of_its_oxygens_on_Hf": 0.57}}, "Si_O_Si_bridges": 43, "oxygens_on_one_Si": 10, "O_O_bonds": 0}, "structure_from_the_learned_potentials": {"cell_angstrom": [10.5, 10.5, 29.0], "elements": "O Si Si O O O Si O O O O Si O Si Si O Si Si O O O Si Si O O O O O O O O O Si O O O Si Si O O O Si O O O O Si O Si O Si O O O O Si O O Si Si O O Si Si O O Si O Si O O O Hf O O Hf O O Hf O O O Hf Hf Hf O O Hf O O Hf O O Hf O O O Hf O O O O O O Hf Hf O O O O O O O O O O O Hf Hf O O O O O O Hf Hf O O Hf O O Hf Hf Hf O O O O Hf O Hf Hf Hf O O Ti O O O O Ti Ti Be Be O Ti O O O O O Ti Ti O O", "tags": "1101111001111010111110111011011110010100000000110000011001111100100100001221221122211221221112221111111221112112122212211121221222112222211112211111111111111111111111", "positions_angstrom": [[6.11, 2.92, 12.358], [2.013, 8.294, 9.631], [0.545, 3.571, 9.02], [1.691, 0.738, 11.942], [1.412, 2.416, 9.737], [0.405, 2.828, 12.259], [9.182, 9.514, 16.442], [4.433, 6.752, 5.433], [5.133, 9.379, 5.929], [8.427, 9.464, 10.576], [4.852, 5.507, 9.653], [9.439, 5.391, 11.021], [9.687, 8.886, 12.704], [8.955, 9.348, 7.069], [5.908, 7.281, 12.824], [5.259, 4.156, 5.489], [0.3, 7.81, 12.251], [8.252, 9.437, 12.204], [4.581, 0.261, 12.316], [5.009, 1.769, 10.302], [8.477, 4.334, 11.935], [8.358, 6.497, 8.323], [4.461, 9.449, 11.289], [7.67, 9.613, 15.9], [3.505, 2.588, 12.582], [4.256, 7.725, 7.87], [8.737, 6.375, 9.914], [10.46, 4.504, 10.173], [6.817, 6.023, 8.247], [7.899, 9.032, 19.145], [10.154, 6.319, 12.106], [7.16, 8.316, 12.652], [5.917, 0.635, 9.557], [9.848, 2.943, 8.046], [9.446, 10.3, 8.283], [4.676, 8.019, 12.033], [4.066, 5.213, 5.867], [4.786, 1.879, 11.932], [5.896, 3.523, 7.899], [5.955, 1.586, 5.974], [10.474, 4.151, 5.756], [6.244, 3.152, 6.353], [1.408, 8.662, 8.106], [2.59, 8.597, 5.866], [10.284, 9.016, 6.144], [8.441, 7.936, 7.643], [6.799, 4.305, 11.782], [9.818, 1.189, 10.603], [6.064, 0.06, 6.587], [7.864, 3.404, 6.167], [1.165, 8.214, 6.573], [2.559, 4.74, 5.419], [1.379, 4.453, 7.922], [7.463, 1.12, 9.484], [5.992, 0.617, 17.8], [1.242, 4.994, 6.371], [0.971, 6.608, 6.402], [2.562, 6.754, 9.499], [0.804, 1.706, 11.075], [8.822, 0.262, 9.705], [5.76, 9.735, 10.357], [6.877, 4.074, 10.184], [9.262, 3.897, 6.831], [3.867, 6.323, 8.66], [3.172, 9.272, 10.27], [5.434, 0.229, 8.087], [4.122, 8.143, 6.272], [0.875, 8.234, 10.788], [6.134, 4.733, 8.96], [9.126, 5.378, 7.473], [7.634, 10.082, 6.43], [3.843, 5.244, 7.466], [9.018, 2.215, 13.126], [5.553, 7.612, 21.764], [5.552, 10.335, 21.571], [9.111, 4.676, 16.04], [9.052, 7.612, 21.763], [7.304, 5.126, 23.525], [0.619, 2.312, 18.097], [7.482, 6.419, 19.901], [9.055, 10.335, 21.571], [0.302, 2.685, 23.575], [9.053, 3.833, 23.152], [9.092, 4.367, 19.629], [6.802, 2.52, 18.349], [3.802, 5.126, 23.526], [9.051, 2.361, 21.763], [1.912, 9.956, 19.447], [3.802, 7.934, 23.578], [7.302, 2.684, 23.581], [9.027, 0.177, 19.417], [8.24, 3.456, 14.435], [3.73, 8.946, 18.814], [9.054, 9.082, 23.154], [0.303, 7.934, 23.577], [0.304, 10.377, 23.528], [10.329, 9.454, 15.246], [1.935, 5.137, 19.409], [7.487, 5.918, 15.794], [5.466, 4.128, 15.378], [0.134, 8.974, 19.446], [5.4, 6.697, 17.666], [0.463, 0.982, 19.9], [0.302, 5.127, 23.526], [2.053, 3.832, 23.152], [9.192, 7.475, 18.953], [5.161, 3.803, 18.144], [7.135, 0.981, 19.953], [7.302, 10.375, 23.528], [3.824, 0.802, 19.928], [7.554, 3.316, 16.77], [9.054, 5.086, 21.568], [2.31, 3.237, 14.851], [2.054, 10.335, 21.571], [5.553, 5.086, 21.569], [5.553, 2.361, 21.765], [9.567, 8.046, 17.049], [5.553, 3.833, 23.152], [7.302, 6.497, 22.052], [3.824, 5.913, 19.929], [8.993, 2.375, 18.838], [0.129, 6.214, 19.97], [2.053, 2.36, 21.763], [7.11, 3.89, 19.767], [3.803, 2.685, 23.578], [3.802, 1.246, 22.054], [5.694, 5.411, 19.289], [7.303, 7.934, 23.579], [2.052, 5.086, 21.569], [2.053, 9.082, 23.153], [9.112, 5.481, 17.993], [4.571, 9.609, 15.904], [0.302, 6.496, 22.051], [5.554, 9.082, 23.154], [0.301, 1.246, 22.052], [2.052, 7.612, 21.761], [3.803, 10.376, 23.529], [9.512, 0.257, 17.435], [2.087, 0.432, 14.634], [3.637, 3.676, 16.321], [3.88, 1.627, 16.373], [7.302, 1.246, 22.054], [3.802, 6.497, 22.051], [5.316, 10.148, 19.458], [10.399, 3.258, 16.609], [0.03, 6.061, 15.441], [3.035, 0.094, 16.182], [6.25, 5.757, 12.235], [8.073, 0.466, 12.747], [6.384, 1.579, 15.093], [3.604, 5.788, 16.23], [0.75, 7.676, 15.339], [1.921, 2.114, 13.508], [6.821, 3.105, 15.321], [0.54, 0.148, 14.597], [2.332, 3.671, 17.976], [3.407, 7.281, 17.313], [5.467, 7.059, 14.351], [2.266, 8.359, 16.231], [1.998, 6.678, 18.166], [1.26, 7.769, 13.565], [1.838, 0.505, 17.717], [6.119, 0.116, 15.966], [5.751, 5.963, 15.796], [0.501, 3.666, 19.651], [10.383, 1.445, 14.245]]}, "structure_after_r2SCAN": {"cell_angstrom": [10.5, 10.5, 29.0], "elements": "O Si Si O O O Si O O O O Si O Si Si O Si Si O O O Si Si O O O O O O O O O Si O O O Si Si O O O Si O O O O Si O Si O Si O O O O Si O O Si Si O O Si Si O O Si O Si O O O Hf O O Hf O O Hf O O O Hf Hf Hf O O Hf O O Hf O O Hf O O O Hf O O O O O O Hf Hf O O O O O O O O O O O Hf Hf O O O O O O Hf Hf O O Hf O O Hf Hf Hf O O O O Hf O Hf Hf Hf O O Ti O O O O Ti Ti Be Be O Ti O O O O O Ti Ti O O", "tags": "1101111001111010111110111011011110010100000000110000011001111100100100001221221122211221221112221111111221112112122212211121221222112222211112211111111111111111111111", "positions_angstrom": [[6.158, 2.82, 12.334], [2.026, 8.265, 9.618], [0.545, 3.571, 9.02], [1.753, 0.635, 11.824], [1.41, 2.388, 9.696], [0.501, 2.735, 12.259], [9.382, 9.147, 16.33], [4.433, 6.752, 5.433], [5.133, 9.379, 5.929], [8.505, 9.364, 10.557], [4.855, 5.509, 9.653], [9.432, 5.358, 11.014], [9.759, 8.804, 12.713], [8.955, 9.348, 7.069], [5.961, 7.158, 12.827], [5.259, 4.156, 5.489], [0.361, 7.728, 12.226], [8.31, 9.293, 12.182], [4.653, 0.178, 12.32], [5.016, 1.687, 10.291], [8.496, 4.287, 11.913], [8.358, 6.497, 8.323], [4.507, 9.358, 11.304], [7.881, 9.244, 15.761], [3.542, 2.5, 12.524], [4.256, 7.725, 7.87], [8.743, 6.353, 9.912], [10.467, 4.467, 10.192], [6.817, 6.023, 8.247], [8.111, 8.581, 19.024], [10.166, 6.268, 12.097], [7.24, 8.153, 12.615], [5.928, 0.558, 9.565], [9.848, 2.943, 8.046], [9.446, 10.3, 8.283], [4.731, 7.949, 12.087], [4.066, 5.213, 5.867], [4.836, 1.793, 11.917], [5.896, 3.523, 7.899], [5.955, 1.586, 5.974], [10.474, 4.151, 5.756], [6.244, 3.152, 6.353], [1.408, 8.662, 8.106], [2.59, 8.597, 5.866], [10.284, 9.016, 6.144], [8.441, 7.936, 7.643], [6.832, 4.211, 11.758], [9.818, 1.154, 10.651], [6.064, 0.06, 6.587], [7.864, 3.404, 6.167], [1.165, 8.214, 6.573], [2.559, 4.74, 5.419], [1.379, 4.453, 7.922], [7.473, 1.045, 9.535], [6.171, 0.174, 17.678], [1.242, 4.994, 6.371], [0.971, 6.608, 6.402], [2.545, 6.72, 9.476], [0.856, 1.653, 11.031], [8.84, 0.203, 9.726], [5.788, 9.641, 10.341], [6.882, 4.03, 10.157], [9.262, 3.897, 6.831], [3.867, 6.323, 8.66], [3.217, 9.182, 10.288], [5.434, 0.229, 8.087], [4.122, 8.143, 6.272], [0.88, 8.198, 10.761], [6.134, 4.733, 8.96], [9.126, 5.378, 7.473], [7.634, 10.082, 6.43], [3.843, 5.244, 7.466], [9.125, 1.987, 13.032], [5.753, 7.093, 21.662], [5.752, 9.816, 21.468], [9.338, 4.374, 15.94], [9.253, 7.093, 21.66], [7.505, 4.607, 23.423], [0.777, 1.904, 17.978], [7.713, 5.918, 19.796], [9.255, 9.816, 21.469], [0.502, 2.166, 23.473], [9.253, 3.314, 23.05], [9.255, 3.951, 19.503], [7.004, 2.086, 18.201], [4.002, 4.607, 23.424], [9.251, 1.842, 21.66], [2.117, 9.534, 19.313], [4.002, 7.415, 23.475], [7.502, 2.165, 23.479], [9.222, -0.259, 19.326], [8.402, 3.213, 14.37], [3.947, 8.504, 18.68], [9.254, 8.563, 23.052], [0.503, 7.415, 23.475], [0.504, 9.858, 23.426], [10.562, 9.169, 15.188], [2.11, 4.702, 19.305], [7.707, 5.629, 15.705], [5.673, 3.839, 15.315], [0.353, 8.532, 19.315], [5.617, 6.269, 17.604], [0.665, 0.531, 19.794], [0.502, 4.608, 23.424], [2.254, 3.313, 23.05], [9.423, 7.051, 18.828], [5.332, 3.351, 18.05], [7.319, 0.511, 19.844], [7.503, 9.856, 23.426], [4.03, 0.326, 19.826], [7.767, 3.064, 16.734], [9.255, 4.567, 21.466], [2.433, 2.976, 14.83], [2.254, 9.816, 21.469], [5.754, 4.567, 21.467], [5.754, 1.842, 21.663], [9.787, 7.675, 16.916], [5.754, 3.314, 23.05], [7.502, 5.978, 21.95], [4.013, 5.447, 19.818], [9.17, 1.937, 18.736], [0.311, 5.763, 19.881], [2.254, 1.842, 21.661], [7.289, 3.418, 19.648], [4.003, 2.166, 23.476], [4.003, 0.727, 21.952], [5.886, 4.943, 19.189], [7.504, 7.415, 23.477], [2.252, 4.567, 21.467], [2.253, 8.563, 23.051], [9.348, 5.115, 17.88], [4.745, 9.362, 15.625], [0.502, 5.977, 21.949], [5.754, 8.564, 23.052], [0.502, 0.727, 21.95], [2.253, 7.094, 21.659], [4.003, 9.857, 23.427], [9.684, -0.133, 17.356], [2.208, 0.213, 14.518], [3.828, 3.355, 16.248], [4.038, 1.32, 16.266], [7.502, 0.728, 21.952], [4.003, 5.978, 21.949], [5.536, 9.7, 19.345], [10.56, 2.888, 16.519], [0.281, 5.733, 15.318], [3.21, -0.203, 16.017], [6.256, 5.651, 12.205], [8.062, 0.304, 12.717], [6.619, 1.31, 15.123], [3.785, 5.438, 16.174], [0.95, 7.37, 15.264], [2.002, 1.923, 13.454], [7.027, 2.85, 15.293], [0.68, -0.13, 14.468], [2.513, 3.276, 17.879], [3.561, 6.899, 17.266], [5.616, 6.876, 14.372], [2.488, 8.001, 16.16], [2.14, 6.278, 18.091], [1.383, 7.616, 13.482], [2.038, 0.102, 17.597], [6.329, -0.239, 15.828], [5.969, 5.671, 15.73], [0.662, 3.24, 19.53], [10.465, 1.138, 14.106]]}, "run_times": ["melt and quench of 2 cells with the learned potential PET-MAD, 64 runs (166 atoms): 2,324 to 5,666 s each on 4 vCPUs (AMD EPYC, Intel Xeon).", "r²SCAN relaxation, 128 runs (166 atoms): 115 to 806 s each on 16 vCPUs (AMD EPYC, Intel Xeon).", "HSE06 single point, 4 runs (166 atoms): 637 to 804 s each on 16 vCPUs (AMD EPYC, Intel Xeon)."]}